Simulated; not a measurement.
{"formula": "CsBi(SeO4)2", "space_group": "R-3", "property": "effective masses", "method": {"name": "r²SCAN without spin–orbit coupling or phonons, as the bare bands' conductivity masses, averaged over each edge's carriers at 300 K", "program": "The DFT code and BoltzTraP2 26.3.1"}, "notes": ["A carrier's mass is the harmonic mean over directions.", "The distance to the next band is the least at one k-point, among the states within 0.1 eV of the edge.", "Spin–orbit coupling on its heavy atoms can change the masses markedly.", "Coordinates of k are in the reciprocal axes of the conventional cell.", "The remaining notes are on the crystal's structure and ground state.", "With spin–orbit coupling a gap in r²SCAN is usually too narrow, so it needn't be nearer the real one than the gap without."], "caution": "Some of these results are doubtful; see the notes after them.", "structure": {"cell": {"a": 5.341, "c": 26.951}, "sites": [["Cs", "3a", 0, 0, 0], ["Bi", "3b", 0, 0, 0.5], ["Se", "6c", 0, 0, 0.24], ["O", "6c", 0, 0, 0.3], ["O", "18f", 0.0027, 0.2931, 0.2187]], "relaxed_in": "r²SCAN", "starting_structure": "a calculated one from the Alexandria database"}, "values": {"electron_mass_mₑ": 0.7, "electron_masses_by_direction_mₑ": {"in the ab plane": 0.58, "along c": 1.2}, "electron_density_of_states_mass_mₑ": 0.71, "effective_density_of_conduction_states_at_300_K_per_cm3": 1.5e+19, "conduction_bottom_at": "zone-boundary point k = (0, 0, 1.5)", "distance_to_the_next_conduction_band_eV": 1.22, "hole_mass_mₑ": 8.1, "hole_masses_by_direction_mₑ": {"in the ab plane": 6.8, "along c": 14}, "hole_density_of_states_mass_mₑ": 14, "effective_density_of_valence_states_at_300_K_per_cm3": 1.4e+21, "valence_top_at": "near k = (0, 0.27, 0.32)", "distance_to_the_next_valence_band_eV": 0.48}, "ground_state": {"method": "r²SCAN", "program": "dft", "energy_above_hull_meV_per_atom": 0, "magnetic_order": "none"}, "notes_on_the_results": {"notes": ["The remaining notes are on the crystal's structure and ground state.", "Without spin–orbit coupling, a wide gap in r²SCAN of an oxide of Bi is typically within about 10% of the measured edge of absorption."], "on_the_method": {"known_error": "We have no test on bands as narrow as its holes', whose masses depend strongly on the functional, and whose real carriers often hop as small polarons."}}, "run_times": {"this_property": ["r²SCAN single point with band energies, 2 runs (12 atoms, 49 k-points): 11 s (bands at 1 k-point) and 12 s (bands at 46 k-points) on 4 vCPUs (Intel Xeon).", "r²SCAN single point with band energies, 4 runs (12 atoms, 49 k-points): from 8 s (bands at 101 k-points) to 14 s (bands at 291 k-points) on 16 vCPUs (AMD EPYC), summing to 42 s.", "BoltzTraP2, band interpolation and Boltzmann transport (12 atoms, 2 bands, 398 irreducible k-points): 4 s on 4 vCPUs (Intel Xeon).", "Together these used 13 vCPU-minutes."]}}